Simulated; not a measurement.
{"formula": "Cd8Te7Se", "space_group": "F-43m", "property": "Seebeck coefficient against doping and temperature", "of": {"carriers": "electrons"}, "method": {"name": "Boltzmann equation at a constant relaxation time, on r²SCAN's bands with spin–orbit coupling and without rVV10", "program": "The DFT code and BoltzTraP2 26.3.1", "known_error": "In our tests on 18 doped crystals with gaps under 1 eV in r²SCAN, it missed 76 measured coefficients by 24 μV/K in the median, and nine in ten by under 100."}, "notes": ["BoltzTraP2 interpolated the bands from 47 k-points that symmetry leaves distinct, and misses further points near the edges by about 1 meV.", "Each mass is that of one parabolic band with as many electrons and the same conductivity or Seebeck coefficient. Those are of the electrons alone, and count the undoped crystal's own among them.", "While one sign of carrier conducts, the coefficient depends on how the relaxation time changes with energy, and not on its length. The second set of values has scattering in proportion to the density of states, which in doped crystals missed measurements by more, nearly always falling short, and sometimes had the wrong sign.", "The highest power factor is sought among the dopings of 10¹⁷ to 10²¹ per cm³ that give the coefficient the carriers' own sign, and leave the Fermi level within 0.5 eV of the gap.", "Doping only moves the Fermi level in the static crystal's bands, which is crude at 10²¹ per cm³. Phonon drag and polarons are left out, and whether the crystal can be so doped or so heated isn't calculated.", "The remaining notes are on the crystal's structure and ground state.", "Without spin–orbit coupling, a narrow gap in r²SCAN+rVV10 of a compound of Sb, Te, Hg or Tl can be too wide as well as too narrow.", "With spin–orbit coupling a gap in r²SCAN+rVV10 is usually too narrow, so it needn't be nearer the real one than the gap without."], "caution": "Some of these results are doubtful; see the notes after them.", "structure": {"cell": {"a": 12.931}, "sites": [["Cd", "16e", 0.1254, 0.1254, 0.1254], ["Cd", "16e", 0.6201, 0.6201, 0.6201], ["Te", "4a", 0, 0, 0], ["Te", "24g", 0.5011, 0.25, 0.25], ["Se", "4b", 0.5, 0.5, 0.5]], "relaxed_in": "r²SCAN+rVV10", "starting_structure": "an ordered model of a disordered alloy, made by putting other elements into a structure from the Materials Project or the Crystallography Open Database and relaxing it with the learned potential PET-OMat"}, "values": {"net_doping_per_cm3": [1e+18, 1e+19, 1e+20, 1e+21], "seebeck_coefficient_microvolt_per_K": {"300 K": [-199, -66, null, null], "600 K": [-291, -125, null, null], "900 K": [-343, -173, -65, null]}, "seebeck_coefficient_with_scattering_by_density_of_states_microvolt_per_K": {"300 K": [-146, -29, null, null], "600 K": [-227, -68, null, null], "900 K": [-278, -104, -7, null]}, "conductivity_over_relaxation_time_1e18_per_ohm_m_s": {"300 K": [0.27, 2.2, null, null], "600 K": [0.23, 2.0, null, null], "900 K": [0.21, 1.9, 12, null]}, "undoped_seebeck_coefficient_microvolt_per_K": {"600 K": -443, "900 K": -292}, "undoped_seebeck_coefficient_with_scattering_by_density_of_states_microvolt_per_K": {"600 K": -641, "900 K": -425}, "undoped_conductivity_over_relaxation_time_1e18_per_ohm_m_s": {"600 K": 0.0019, "900 K": 0.041}, "undoped_carriers_of_each_sign_per_cm3": {"600 K": 6600000000000000.0, "900 K": 1.6e+17}, "fermi_level_above_the_conduction_band_bottom_eV": {"300 K": [0.02, 0.15, null, null], "600 K": [-0.04, 0.13, null, null], "900 K": [-0.12, 0.1, 0.49, null]}, "conductivity_mass_in_electron_masses": {"300 K": [0.11, 0.13, null, null], "600 K": [0.12, 0.14, null, null], "900 K": [0.14, 0.15, 0.23, null]}, "seebeck_mass_in_electron_masses": {"300 K": [0.095, 0.11, null, null], "600 K": [0.1, 0.11, null, null], "900 K": [0.11, 0.12, 0.16, null]}, "highest_power_factor_over_relaxation_time_1e10_W_per_m_K2_s": {"300 K": 1.2, "600 K": 3.2, "900 K": 5.8}, "doping_at_that_power_factor_per_cm3": {"300 K": 3e+18, "600 K": 9e+18, "900 K": 2e+19}, "seebeck_coefficient_at_that_power_factor_microvolt_per_K": {"300 K": -135, "600 K": -132, "900 K": -131}, "gap_of_these_bands_eV": 0.77}, "ground_state": {"method": "r²SCAN+rVV10", "program": "dft", "energy_above_hull_meV_per_atom": 7, "magnetic_order": "none"}, "notes_on_the_results": {"notes": ["The bands have a gap of 0.77 eV, against a gap of 1.02 eV without spin–orbit coupling.", "Within 0.3 eV of their bottom, the conduction bands have minima at Γ (one valley).", "The undoped values hang on the gap, and the coefficient above all on the assumption that electrons and holes have the same relaxation time. At 600 K they hold only for a perfect crystal, since a real one's defects can outnumber so few carriers. At 300 K the gap is too wide for the sums to give them.", "A null Seebeck coefficient at one doping is where the Fermi level would lie over 0.5 eV beyond the gap, which wasn't calculated.", "The remaining notes are on the crystal's structure and ground state.", "The ground state's band edges weren't searched for again with spin–orbit coupling, so its gap with that may be too wide."]}, "run_times": {"this_property": ["r²SCAN single point, 2 runs (16 atoms): 13 s (16 k-points) and 24 s (4×4×4 k-mesh) on 4 vCPUs (AMD EPYC).", "r²SCAN single point with band energies, 2 runs (16 atoms, 16 k-points): 15 s (bands at 2 k-points) and 37 s (bands at 22 k-points) on 4 vCPUs (AMD EPYC).", "r²SCAN+SOC single point with band energies, 4 runs (16 atoms, 16 k-points): from 23 s (bands at 8 k-points) to 60 s (bands at 33 k-points) on 16 vCPUs (AMD EPYC), summing to 2.4 min.", "BoltzTraP2, band interpolation and Boltzmann transport (16 atoms, 18 bands, 47 irreducible k-points): 4 s on 4 vCPUs (AMD EPYC).", "BoltzTraP2, band interpolation and search for valleys (16 atoms, 18 bands, 47 irreducible k-points): 3 s on 4 vCPUs (AMD EPYC).", "Together these used 44 vCPU-minutes."]}}